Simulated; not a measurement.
{"formula": "Pd9Si2", "space_group": "Pnma", "property": "relaxed structure and formation energy", "method": {"name": "r²SCAN", "program": "dft", "known_error": "On alloys and other crystals with few anions or none in our tests, it missed measured formation enthalpies by 0.05 eV per atom and volumes by 1.5% on average. Its competing phases and elements may have used one too. Put on one zero, their energies agreed within 0.13 meV per atom in nine of ten, but about one magnetic run in fifty ended in another state."}, "notes": ["A learned potential took the relaxation's first steps, and DFT finished it. No distortion of lower symmetry was looked for, except any that an order of spins or orbitals brings, so the crystal may be unstable against one.", "The hull is built from a list of measured and predicted phases of these elements, in the same method. Most of those were relaxed by a learned potential and then loosely by DFT, which in a few left the potential's cell as it was.", "In our tests the cohesive energies of 22 transition metals missed by 0.4 eV per atom on average, and a compound carries its elements' errors in proportion.", "The states at the Fermi level are averaged over about 0.1 eV.", "A label such as Pd1 counts that element's sites, in the structure's order.", "The formation energy is relative to fcc Pd (ferromagnetic in r²SCAN, unlike the real metal; the moments lower it by about 10 meV per atom) and diamond Si.", "Our list of phases has no other structure of this formula, so none was compared."], "structure": {"cell": {"a": 9.073, "b": 7.464, "c": 9.455}, "sites": [["Pd", "4c", 0.0503, 0.25, 0.1641], ["Pd", "4c", 0.0591, 0.25, 0.4694], ["Pd", "4c", 0.3506, 0.25, 0.5679], ["Pd", "8d", 0.1016, 0.566, 0.3191], ["Pd", "8d", 0.1126, 0.0574, 0.9062], ["Pd", "8d", 0.1826, 0.5588, 0.6229], ["Si", "4c", 0.1294, 0.25, 0.7114], ["Si", "4c", 0.2733, 0.25, 0.3217]], "relaxed_in": "r²SCAN", "before_relaxation": {"source": "a calculated one from the Materials Project", "space_group": "Pnma", "cell": {"a": 9.083, "b": 7.468, "c": 9.471}, "sites": [["Pd", "4c", 0.0511, 0.25, 0.1639], ["Pd", "4c", 0.0596, 0.25, 0.4695], ["Pd", "4c", 0.3511, 0.25, 0.5673], ["Pd", "8d", 0.1018, 0.566, 0.3188], ["Pd", "8d", 0.1124, 0.0569, 0.9056], ["Pd", "8d", 0.1824, 0.5588, 0.6222], ["Si", "4c", 0.1305, 0.25, 0.7112], ["Si", "4c", 0.2733, 0.25, 0.3212]]}}, "values": {"formation_energy_eV_per_atom": -0.452, "energy_above_hull_meV_per_atom": 0, "cohesive_energy_eV_per_atom": 4.65, "band_gap_eV": 0.0, "states_at_fermi_level_per_eV_per_atom": 0.42, "unenhanced_sommerfeld_coefficient_mJ_per_K2_per_mol_of_atoms": 0.99, "density_g_per_cm3": 10.52, "volume_Å3_per_atom": 14.55, "magnetic_order": "none", "dimensions_of_bonding": 3, "is_polar": false, "nearest_neighbours_Å": {"Pd–Si": 2.34}, "neighbours": {"Pd1": "2 Si at 2.51 and 2.52 Å (141° apart) and 10 Pd at 2.81 to 2.89 Å", "Pd2, Pd3 and Pd6": "2 Si at 2.38 to 2.50 Å (107 to 110° apart) and 10 Pd at 2.76 to 2.97 Å", "Pd4": "3 Si (1 at 2.52, 1 at 2.83 and 1 at 2.98 Å) and 10 Pd at 2.72 to 2.97 Å", "Pd5": "2 Si at 2.34 and 2.64 Å and 10 Pd at 2.72 to 2.89 Å", "Si1": "10 Pd (8 at 2.34 to 2.52 and 2 at 2.98 Å)", "Si2": "10 Pd at 2.39 to 2.83 Å"}, "shortest_distances_of_other_pairs_Å": {"Si–Si": 3.91}, "lowest_mixture_of_other_formulas": [{"formula": "Pd3Si", "space_group": "Pnma", "share_of_atoms": 0.727, "formation_energy_eV_per_atom": -0.608, "structure_is_from": "the Materials Project"}, {"formula": "Pd", "share_of_atoms": 0.273}], "energy_above_that_mixture_meV_per_atom": -9}, "measured": ["Measured: density 10.65 g/cm³ (orthorhombic).", "Measured: density 10.65 g/cm³ (orthorhombic, calculated from X-ray cell)."], "notes_on_the_results": {"notes": ["The relaxed crystal is itself among the listed phases, one from the Materials Project, and the Materials Project or the COD lists a sample in its space group.", "No lower state came from starting with parallel spins."]}, "run_times": {"relaxation_and_ground_state": ["The learned potential PET-MAD, first guess at the structure, which DFT may not use (44 atoms): 13 s on 4 vCPUs (AMD EPYC).", "r²SCAN single point, 5 runs (44 atoms): from 19 s (54 k-points, light settings) to 51 s (160 k-points) on 16 vCPUs (AMD EPYC), summing to 2.8 min.", "r²SCAN relaxation (44 atoms, 72 k-points, 5 steps): 49 s on 16 vCPUs (AMD EPYC).", "r²SCAN single point with band energies (44 atoms, 72 k-points, bands at 90 k-points): 88 s on 16 vCPUs (AMD EPYC).", "Together these used 82 vCPU-minutes."]}}